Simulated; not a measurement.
{"formula": "VS2", "space_group": "P-6m2", "property": "altermagnetism and spin splitting", "method": {"name": "r²SCAN+rVV10", "program": "dft", "known_error": "Its classing of a given order agreed with a second analysis for all 137 antiferromagnets in our tests, so it is as sure as the calculated order and structure."}, "notes": ["The remaining notes are on the crystal's structure and ground state.", "Without a U, the gap in r²SCAN+rVV10 of a compound with moments on an open d shell can be several times too narrow.", "r²SCAN+rVV10 can choose the wrong magnetic order, or give one to a crystal that really has none."], "caution": "The crystal's structure or ground state is in some doubt; see the notes after the results.", "values": {"is_altermagnet": false, "largest_spin_moment_within_a_sphere_μB": 0.92}, "structure": {"cell": {"a": 3.171, "c": 6.604}, "sites": [["V", "1a", 0, 0, 0], ["S", "2h", "1/3", "2/3", 0.2244]], "relaxed_in": "r²SCAN+rVV10", "starting_structure": "a calculated one from the Alexandria database"}, "ground_state": {"method": "r²SCAN+rVV10", "program": "dft", "energy_above_hull_meV_per_atom": 35, "magnetic_order": "antiferromagnetic"}, "notes_on_the_results": {"notes": ["In the calculated order, spins are parallel out to 6.34 Å, and opposed in all of the V–V pairs at 6.60 Å and in all at 7.33 Å. The real crystal's pattern can be another.", "It isn't an altermagnet, since a translation takes one spin's atoms to the other's, which makes the two spins' bands the same at every k-point. None of the orders that were searched is one.", "The remaining notes are on the crystal's structure and ground state.", "Another structure of this formula, one from the Materials Project in space group P6_3/mmc, lies 21 meV per atom below the crystal."]}}